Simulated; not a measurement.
{"formula": "Cd3SiO5", "space_group": "P4/nmm", "property": "point defect", "of": {"defect": "O vacancy", "site": ["O", "2c", 0.25, 0.25, 0.8938]}, "method": {"name": "HSE06 supercell at one k-point, with the atoms held where r²SCAN left them after a search in PBEsol, and corrected for its size", "program": "VASP 6.6.1, with our DFT code for the band gap and the permittivities, and pydefect 0.10.1 for the correction", "known_error": "Seven anion vacancies' levels were 0.5 eV from measured ones on average."}, "notes": ["The remaining notes are on the crystal's structure and ground state.", "The gap of an oxide of Zn, Cd, In or tetravalent Sn in r²SCAN is often half the real one."], "caution": "Some of these results are doubtful; see the notes after them.", "structure": {"origin_choice": 2, "cell": {"a": 6.827, "c": 4.997}, "sites": [["Cd", "2c", 0.25, 0.25, 0.4647], ["Cd", "4d", 0, 0, 0], ["Si", "2b", 0.75, 0.25, 0.5], ["O", "2c", 0.25, 0.25, 0.8938], ["O", "8i", 0.25, 0.5607, 0.3008]], "relaxed_in": "r²SCAN", "starting_structure": "a calculated one from the Materials Project"}, "values": {"host_band_gap_eV": 2.52, "stable_charges": [2, 0], "further_charges_may_be_stable": true, "transition_levels": [{"charges": "+2/0", "above_valence_band_eV": 2.04, "below_conduction_band_eV": 0.48}]}, "ground_state": {"method": "r²SCAN", "program": "our DFT code", "energy_above_hull_meV_per_atom": 1, "magnetic_order": "none"}, "notes_on_the_results": {"notes": ["Charges from +2 to 0 were calculated, in a supercell of 72 atoms whose images lie 10.0 Å apart. There, at one mean-value k-point, away from Γ, VASP relaxed eight defect structures with PBEsol, and then, with r²SCAN, the best at each charge that the defect held. A relaxation stops, often at its first step in the second functional, once it is predicted to gain under 4 meV more in the first or 8 meV in the second, and that gain is counted. One that runs out of steps may have up to 50 meV left. The size correction (after Kumagai and Oba) uses a static permittivity of 9.4 to 19.2 by axis. Of two sites it is on the one that is lowest at a charge of +2, by 2.02 eV in PBEsol. Its other charges were started only there, and on another site its levels may differ.", "VASP then ran HSE06 on three of the defect's structures and on the perfect cell, with the atoms held. Those are the states that were stable in r²SCAN or might become so, and the hybrid hasn't tested any other charge. The valence-band top is the perfect cell's highest level, moved by r²SCAN's step from its k-point to the true top, and the gap of 2.5 eV is HSE06's by our DFT code.", "As the Fermi level rises through the gap, the defect's charge goes from +2 to 0. (+2/0) lies 2.04 eV above the valence-band top and 0.48 eV below the conduction-band bottom. It takes more than one electron at once, but there the charge +1 lies 0.02 eV higher, so near that a negative U isn't shown. No negative state was found to be stable in the gap.", "Counting from the valence-band top, the study from r²SCAN's energies, in the same gap, has (+2/+1) at 1.93 eV; (+1/0) at 1.97 eV.", "At a charge of +2, its 5 nearest Cd (at first 2.14 to 2.47 Å away) move about 0.35 Å outwards. At a charge of 0, its 5 nearest Cd (at first 2.14 to 2.47 Å away) move by up to 0.1 Å outwards and 0.5 Å inwards.", "No run was made at a negative charge, since the search stops where PBEsol shows no level of the defect's own for more electrons, so such a state isn't ruled out.", "HSE06 often makes so wide a gap too narrow, by a few tenths of an eV or, in the widest, by over 2 eV, so levels may lie further from one edge or both than is given, and one just inside the true gap may be missed."]}, "run_times": {"this_property": ["Our DFT code, r²SCAN single point (18 atoms, 48 k-points): 8 s on 4 vCPUs (Intel Xeon 6975P-C).", "Our DFT code, HSE06 single point with band energies (18 atoms, 54 k-points, bands at 1 k-point): 34 s on 16 vCPUs (AMD EPYC).", "Our DFT code, r²SCAN single point with band energies (18 atoms, 108 k-points, bands at 4 k-points): 18 s on 4 vCPUs (AMD EPYC).", "Our DFT code, r²SCAN DFPT Γ-point phonons, permittivity and Born charges with their ground state (18 atoms, 72 k-points, further k-points of its own for the field's response): 83 s on 16 vCPUs (AMD EPYC).", "pydefect, finite-size charge corrections, 9 runs: 2 to 6 s each on 4 vCPUs, summing to 32 s.", "Its runs, timed or not, include those on the perfect crystal, and the semilocal search for the defect's structures."]}}